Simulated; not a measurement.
{"formula": "BiNiON", "space_group": "P4/nmm", "property": "phonon spectrum", "method": {"name": "harmonic phonons by finite displacements in r²SCAN", "program": "Our DFT code for the forces and phonopy 4.13 for the interpolation, with our own scripts for the force constants and sums", "known_error": "In our tests of r²SCAN, 11 of 136 crystals with a measured structure had an imaginary mode, and in 7 crystals whose lowest mode was at 20i to 73i cm⁻¹, VASP's lay within 9 cm⁻¹ of it."}, "notes": ["The force constants are from frozen waves at 6 distinct wavevectors, on a superlattice that is at least 7 Å across. The softest waves were calculated again with more k-points.", "The electrons are smeared by 0.15 eV, which weakens any anomaly that comes from the Fermi surface.", "The zone's boundary is listed only where a wave doubles the cell.", "In a metal an imaginary mode can depend on the functional: in our test on a compound without moments, one of about 70i cm⁻¹ in r²SCAN was a real 75 in PBEsol.", "The k-points can move a metal's low modes far: in our tests a denser mesh raised one by half in one metal, and made a large imaginary one real in another.", "A negative frequency is an imaginary one.", "The vibrations are calculated without spin–orbit coupling, which can shift them with such heavy atoms."], "caution": "Some of these results are doubtful; see the notes after them.", "structure": {"origin_choice": 2, "cell": {"a": 3.78, "c": 7.569}, "sites": [["Bi", "2c", 0.25, 0.25, 0.3268], ["Ni", "2a", 0.75, 0.25, 0], ["O", "2b", 0.75, 0.25, 0.5], ["N", "2c", 0.25, 0.25, 0.936]], "relaxed_in": "r²SCAN", "starting_structure": "a calculated one from the Open Quantum Materials Database"}, "values": {"has_imaginary_modes": true, "most_imaginary_frequency_cm-1": -17, "most_imaginary_at": "Z", "highest_frequency_cm-1": 552, "optical_frequencies_at_gamma_cm-1": [-14, -14, 71, 71, 81, 102, 142, 142, 167, 167, 178, 237, 252, 272, 272, 312, 378, 445, 445, 472, 472], "frequencies_at_zone_boundary_cm-1": {"Z": [-17, -17, -10, -10, 47, 74, 74, 110, 119, 143, 143, 167, 167, 187, 221, 240, 271, 271, 298, 390, 445, 445, 472, 472], "M": [9, 9, 69, 69, 89, 89, 151, 151, 190, 190, 191, 191, 212, 212, 233, 233, 269, 269, 411, 411, 501, 501, 552, 552], "R": [57, 57, 58, 58, 74, 74, 110, 110, 135, 135, 144, 144, 262, 262, 283, 283, 384, 384, 408, 408, 417, 417, 492, 492], "X": [58, 58, 58, 58, 92, 92, 110, 110, 136, 136, 149, 149, 258, 258, 284, 284, 386, 386, 407, 407, 417, 417, 492, 492], "A": [70, 70, 77, 77, 123, 123, 154, 154, 187, 187, 190, 190, 192, 192, 232, 232, 265, 265, 408, 408, 499, 499, 551, 551]}, "dispersion_cm-1": {"(ζ, 0, 0)": {"ζ = 0": [-14, -14, 0, 0, 0, 71, 71, 81, 102, 142, 142, 167, 167, 178, 237, 252, 272, 272, 312, 378, 445, 445, 472, 472], "ζ = 1/8*": [-30, 24, 31, 39, 55, 70, 81, 92, 104, 140, 162, 171, 203, 217, 236, 261, 283, 292, 304, 367, 442, 445, 471, 480], "ζ = 5/24*": [-37, 36, 53, 61, 69, 74, 86, 109, 112, 137, 161, 176, 240, 243, 251, 292, 302, 309, 322, 349, 436, 445, 467, 491], "ζ = 1/4*": [-36, 41, 63, 67, 69, 80, 88, 117, 117, 135, 154, 177, 245, 248, 276, 286, 313, 333, 338, 349, 432, 445, 463, 497], "ζ = 3/8*": [7, 51, 63, 80, 89, 89, 93, 125, 131, 132, 140, 166, 254, 259, 277, 305, 348, 352, 381, 414, 437, 438, 444, 508], "ζ = 1/2": [58, 58, 58, 58, 92, 92, 110, 110, 136, 136, 149, 149, 258, 258, 284, 284, 386, 386, 407, 407, 417, 417, 492, 492]}, "(ζ, ζ, 0)": {"ζ = 0": [-14, -14, 0, 0, 0, 71, 71, 81, 102, 142, 142, 167, 167, 178, 237, 252, 272, 272, 312, 378, 445, 445, 472, 472], "ζ = 1/8*": [-42, 18, 59, 65, 70, 83, 90, 90, 108, 158, 164, 165, 233, 234, 240, 276, 282, 295, 323, 355, 425, 458, 471, 485], "ζ = 5/24*": [-48, 31, 89, 93, 98, 99, 107, 111, 125, 150, 173, 183, 236, 253, 268, 276, 301, 318, 375, 385, 390, 462, 476, 505], "ζ = 1/4*": [-45, 38, 97, 97, 105, 108, 121, 123, 137, 146, 178, 189, 239, 252, 256, 273, 296, 331, 366, 412, 422, 455, 483, 515], "ζ = 3/8*": [25, 55, 84, 93, 98, 107, 143, 143, 174, 178, 178, 194, 216, 228, 250, 263, 263, 281, 392, 428, 479, 497, 519, 542], "ζ = 1/2": [9, 9, 69, 69, 89, 89, 151, 151, 190, 190, 191, 191, 212, 212, 233, 233, 269, 269, 411, 411, 501, 501, 552, 552]}, "(0, 0, ζ)": {"ζ = 0": [-14, -14, 0, 0, 0, 71, 71, 81, 102, 142, 142, 167, 167, 178, 237, 252, 272, 272, 312, 378, 445, 445, 472, 472], "ζ = 1/8*": [-14, -14, -6, -6, 22, 72, 72, 87, 104, 142, 142, 167, 167, 178, 237, 248, 272, 272, 310, 380, 445, 445, 472, 472], "ζ = 1/4*": [-14, -14, -10, -10, 37, 73, 73, 98, 110, 143, 143, 167, 167, 180, 236, 238, 271, 271, 305, 385, 445, 445, 472, 472], "ζ = 3/8*": [-16, -16, -11, -11, 45, 73, 73, 107, 116, 143, 143, 167, 167, 185, 225, 239, 271, 271, 300, 389, 445, 445, 472, 472], "ζ = 1/2": [-17, -17, -10, -10, 47, 74, 74, 110, 119, 143, 143, 167, 167, 187, 221, 240, 271, 271, 298, 390, 445, 445, 472, 472]}}, "density_of_states": {"bin_width_cm-1": 40, "percent_of_modes": [3, 9, 15, 13, 8, 4, 12, 5, 4, 4, 6, 7, 5, 2], "percent_imaginary": 2.7}, "mean_frequency_cm-1": null, "zero_point_energy_meV_per_atom": null, "vibrational_entropy_J_per_K_mol_atoms": null, "isochoric_heat_capacity_J_per_K_mol_atoms": null}, "ground_state": {"method": "r²SCAN", "program": "our DFT code", "energy_above_hull_meV_per_atom": 421, "magnetic_order": "none"}, "notes_on_the_results": {"notes": ["There are imaginary modes at 2 of the 6 wavevectors that were calculated. The lowest calculated mode is 17i cm⁻¹ at Z. It has 92% of its kinetic energy on Bi, and moves the atoms mostly perpendicular to c. So the crystal, as calculated, would probably distort at 0 K, unless zero-point motion prevents it. Heat can make such a structure stable, which harmonic phonons can't show. The interpolation between the waves goes down to 53i cm⁻¹, which may be its own error.", "The sums over the modes don't count as values, since they need every mode to be real. With every imaginary mode, which is 2.7% of all, taken as a real one of the same size, the sums over the zone give a mean frequency of 233 cm⁻¹, a zero-point energy of 43.3 meV per atom, and at 298 K an entropy of 30.1 and a heat capacity of 21.9 J/(K·mol of atoms).", "The dispersion's lines are in the reciprocal axes of the conventional cell, and run from Γ up to the wave that doubles the primitive cell. A point with * is interpolated, which is least sure for the lowest branches, and can make a real mode imaginary. On a superlattice under 10 Å across, a low mode with * can be off by half or more, as one was in our test of HfVGe. A mode with * that lies below the lowest calculated one may be the interpolation's own error. Here the interpolation may well make the lowest modes too soft."]}, "run_times": {"this_property": ["Our DFT code, r²SCAN single point, 2 runs (8 atoms): 19 s (800 k-points) and 22 s (1,728 k-points) on 4 vCPUs (AMD EPYC).", "Our DFT code, r²SCAN single point, 36 runs: from 14 s (8 atoms, 800 k-points) to 84 s (16 atoms, 864 k-points) on 16 vCPUs (AMD EPYC), summing to 23 min.", "phonopy, phonon spectrum and thermal properties from given force constants (8 atoms): 2 s on 4 vCPUs (AMD EPYC).", "phonopy, phonon density of states from given force constants (8 atoms): 2 s on 4 vCPUs (AMD EPYC).", "phonopy, phonon dispersion from given force constants (8 atoms): 2 s on 4 vCPUs (AMD EPYC).", "Together these used 6.3 vCPU-hours."]}}